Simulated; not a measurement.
{"material": "amorphous Ga₀.₇Ti₀.₃O₁N₀.₄₃ on monolayer MoS₂", "family": "amorphous insulators on monolayer channels", "design": {"channel": "MoS2", "host": "Ga", "guest": "Ti", "share": 0.3, "nitrogen": 0.3}, "what": "one periodic stack of amorphous Ga₀.₇Ti₀.₃O₁N₀.₄₃ and monolayer MoS₂, with two interfaces", "formula": "Ga38Mo12Ti16H8N24O57S24", "method": "A stack is periodic, with one perfect trigonal prismatic sheet of 12 formula units between the two faces of a film of the insulator. The film was melted and quenched alone by the learned potential PET-MAD, with every mass set to 25 u, and four hydrogens on each face, which extra anions balance (two H₂O in an oxide). Restraints kept it within 21 Å, the anions apart, and each hydrogen on an anion near its face. That potential, with D3's dispersion, laid the sheet on the film and set the stack's height. Then r²SCAN+rVV10 relaxed its atoms for up to about eight steps at Γ, and r²SCAN at one other k-point lined up the sheet and the film's middle by the potentials at their atoms. The insulator's edges are medians over 6 cells of the glass alone, which PET-MAD quenched and r²SCAN relaxed. They are from PBE0 with 1/ε∞ of exact exchange, in one snapshot of PET-MAD's zero-point and 300 K vibrations. The sheet is cut from the 2H crystal, as r²SCAN+rVV10 relaxes that. Its edges are the free sheet's in HSE06, each moved as spin–orbit coupling moves r²SCAN's. The code is our DFT code, but for the crystal, the spin–orbit shifts and the glass's ε∞, which are VASP's.", "check_against_measurements": {"summary": "This method failed its check, against 20 barriers for holes by photoemission on MoS₂ and WS₂ of one or more layers. A change of insulator was 1.31 eV off (root mean square), where 0.5 was allowed and predicting no change gives 1.28. The values were 1.0 eV off, and the worst, one each of TiO₂ and ZnO, 2.5 eV. Three changes of channel on silica were 0.95 eV off, against 0.57. Six conduction edges by internal photoemission were from 0.4 eV too low to 1.4 eV too high. These figures are from before hydrogen was tethered to the anions in the melt. The channel's gap, which the barrier for electrons subtracts, is unchecked, as are the density, the permittivity and the bonds.", "properties": {}}, "caveats": ["The barriers rest on the dipoles of the film's faces, which the potential and the assumed amount of hydrogen set, and the standard errors leave that out. The potential feels no long-range field, and nothing keeps a film unpolarised. So a stack's barriers are for the film's middle, between faces whose own can differ by 2 eV. An insulator that is grown on a sheet may meet it quite differently, and its screening of the sheet's gap isn't included.", "A stack has a gap if r²SCAN gives it over 0.3 eV at its one k-point. The others are averaged in, and the mean is unsound if they are the majority.", "By our own rule, a cell is partly crystallised if its cations' strongest Bragg peak is over half a perfect crystal's. Glassy ones have 0.15 to 0.4 of it, and some lie between.", "The hybrid's gaps of these glasses can miss those of real films by about 2 eV either way. Silica's is 9.9 eV against a measured 8.9 (Afanas'ev and Stesmans, 2000).", "The quick quench leaves defects in some films, such as molecules of water, or silicon with under four anions."], "this_stack": {"electron_barrier_ev": 0.922, "hole_barrier_ev": 1.15, "r2scan_gap_at_one_k_point_ev": 1.536}, "mean_of_all_stacks": {"electron_barrier_ev": 0.887, "hole_barrier_ev": 1.184, "percent_with_a_gap": 87.5}, "partly_crystallised": false, "strongest_bragg_peak_of_the_cations": 0.258, "closest_pair_across_without_hydrogen": {"atoms": "S–O", "angstrom": 3.0}, "hydrogens_on_no_anion": 0, "oxygens_with_two_or_more_hydrogens": 1, "quench_ps": 15.6, "structure_from_learned_potential": {"lattice_angstrom": [[11.0, 0.0, 0.0], [-5.5, 9.526, 0.0], [0.0, 0.0, 25.709]], "sites_fractional": [["Mo", 0.1728, 0.659, 0.0677], ["S", 0.8399, 0.3261, 0.0074], ["S", 0.8401, 0.326, 0.1283], ["Mo", 0.3403, 0.9928, 0.0674], ["S", 0.0064, 0.6595, 0.0077], ["S", 0.007, 0.6587, 0.1286], ["Mo", 0.1726, 0.1578, 0.0668], ["S", 0.8436, 0.8273, 0.0094], ["S", 0.8405, 0.8259, 0.129], ["Mo", 0.3396, 0.4922, 0.0668], ["S", 0.0057, 0.159, 0.0072], ["S", 0.0085, 0.1607, 0.1282], ["Mo", 0.5062, 0.8251, 0.0679], ["S", 0.1721, 0.4926, 0.0069], ["S", 0.1739, 0.4928, 0.1279], ["Mo", 0.5083, 0.3258, 0.0666], ["S", 0.1733, 0.9915, 0.0071], ["S", 0.1752, 0.9943, 0.1282], ["Mo", 0.6735, 0.6584, 0.0679], ["S", 0.3403, 0.3254, 0.0062], ["S", 0.3401, 0.324, 0.1256], ["Mo", 0.841, 0.9934, 0.0686], ["S", 0.5075, 0.6595, 0.0071], ["S", 0.5059, 0.6579, 0.1278], ["Mo", 0.6735, 0.1594, 0.0678], ["S", 0.3396, 0.8253, 0.0072], ["S", 0.3397, 0.8261, 0.1281], ["Mo", 0.84, 0.4925, 0.0679], ["S", 0.5079, 0.1586, 0.0068], ["S", 0.5069, 0.1599, 0.1277], ["Mo", 0.0091, 0.8264, 0.0687], ["S", 0.6751, 0.4939, 0.007], ["S", 0.6726, 0.4917, 0.1282], ["Mo", 0.0065, 0.3259, 0.0677], ["S", 0.674, 0.9923, 0.0077], ["S", 0.6725, 0.9924, 0.1286], ["O", 0.7412, 0.3909, 0.4594], ["Ti", 0.5869, 0.4155, 0.4523], ["O", 0.8499, 0.9042, 0.4336], ["Ga", 0.929, 0.1281, 0.624], ["O", 0.8096, 0.2138, 0.6572], ["N", 0.2343, 0.795, 0.6723], ["O", 0.7445, 0.4261, 0.8307], ["Ga", 0.3601, 0.9804, 0.6461], ["Ga", 0.4025, 0.5935, 0.2638], ["Ga", 0.4585, 0.5397, 0.6499], ["O", 0.014, 0.5936, 0.7572], ["Ga", 0.9662, 0.5052, 0.4768], ["O", 0.131, 0.3228, 0.3165], ["N", 0.5993, 0.0582, 0.4282], ["Ti", 0.1365, 0.2573, 0.7486], ["O", 0.9245, 0.3173, 0.47], ["O", 0.3995, 0.8455, 0.8766], ["O", 0.7718, 0.8024, 0.27], ["Ti", 0.2872, 0.2161, 0.4659], ["O", 0.9865, 0.6727, 0.4563], ["Ga", 0.0467, 0.294, 0.5147], ["Ga", 0.6083, 0.5277, 0.3257], ["Ga", 0.1578, 0.7985, 0.4045], ["O", 0.6183, 0.4129, 0.377], ["N", 0.3767, 0.735, 0.7677], ["N", 0.4511, 0.5525, 0.3319], ["Ga", 0.5514, 0.7197, 0.3726], ["Ga", 0.2383, 0.1733, 0.6297], ["O", 0.632, 0.1971, 0.3389], ["O", 0.1632, 0.5567, 0.4866], ["Ga", 0.4751, 0.1099, 0.3861], ["Ga", 0.661, 0.8718, 0.6683], ["O", 0.4379, 0.0955, 0.7074], ["Ti", 0.3039, 0.1048, 0.7579], ["O", 0.2112, 0.5922, 0.5949], ["N", 0.4928, 0.3453, 0.522], ["Ga", 0.6675, 0.6566, 0.7382], ["Ga", 0.0016, 0.9821, 0.5389], ["N", 0.1634, 0.1629, 0.4066], ["O", 0.0435, 0.2565, 0.6804], ["Ti", 0.8668, 0.7596, 0.315], ["O", 0.1696, 0.6634, 0.3678], ["N", 0.0365, 0.0315, 0.6142], ["O", 0.8905, 0.1352, 0.3758], ["Ga", 0.7225, 0.2154, 0.4726], ["Ga", 0.9749, 0.1429, 0.3082], ["O", 0.9036, 0.5027, 0.549], ["N", 0.8576, 0.795, 0.5229], ["Ga", 0.9402, 0.9157, 0.7651], ["O", 0.6461, 0.9024, 0.5055], ["O", 0.2527, 0.3967, 0.7889], ["O", 0.2202, 0.5785, 0.2757], ["O", 0.726, 0.7109, 0.3691], ["O", 0.6942, 0.7695, 0.9093], ["N", 0.7929, 0.0875, 0.2788], ["N", 0.9891, 0.2955, 0.5829], ["Ga", 0.6241, 0.0053, 0.5664], ["N", 0.2334, 0.3482, 0.5008], ["O", 0.9762, 0.4721, 0.6514], ["Ga", 0.5362, 0.2448, 0.5707], ["N", 0.1101, 0.091, 0.7874], ["Ti", 0.2851, 0.3551, 0.3649], ["Ti", 0.6282, 0.1382, 0.692], ["O", 0.6631, 0.0021, 0.7198], ["N", 0.3486, 0.0981, 0.5961], ["O", 0.4402, 0.2212, 0.7973], ["O", 0.5846, 0.6455, 0.8043], ["Ti", 0.8391, 0.339, 0.5909], ["N", 0.9169, 0.6793, 0.6302], ["Ga", 0.4357, 0.907, 0.8], ["O", 0.4383, 0.2005, 0.4388], ["O", 0.5469, 0.0226, 0.6347], ["Ti", 0.926, 0.3477, 0.7105], ["N", 0.3002, 0.3763, 0.6158], ["O", 0.6032, 0.8856, 0.3398], ["O", 0.7493, 0.2994, 0.7357], ["O", 0.3922, 0.4351, 0.2375], ["O", 0.2044, 0.4569, 0.3992], ["N", 0.7832, 0.5605, 0.2983], ["N", 0.1281, 0.7872, 0.5626], ["Ga", 0.9223, 0.6869, 0.5536], ["N", 0.6058, 0.0769, 0.815], ["Ti", 0.1132, 0.494, 0.3427], ["Ti", 0.8617, 0.753, 0.4314], ["O", 0.2959, 0.8742, 0.4598], ["O", 0.3295, 0.237, 0.3229], ["Ga", 0.8462, 0.5614, 0.7843], ["N", 0.4274, 0.8913, 0.5444], ["Ga", 0.3982, 0.5784, 0.7791], ["Ga", 0.4003, 0.7182, 0.5744], ["Ti", 0.0965, 0.6724, 0.6216], ["Ga", 0.6663, 0.8892, 0.2685], ["N", 0.4771, 0.7288, 0.6449], ["Ga", 0.7077, 0.0791, 0.355], ["Ga", 0.6594, 0.7349, 0.5139], ["O", 0.2964, 0.9793, 0.3637], ["O", 0.6744, 0.3401, 0.628], ["O", 0.7514, 0.9732, 0.6076], ["Ga", 0.6251, 0.2547, 0.8075], ["Ga", 0.1392, 0.7761, 0.7393], ["O", 0.6145, 0.5607, 0.6188], ["Ga", 0.3405, 0.7066, 0.6964], ["O", 0.271, 0.9223, 0.7835], ["Ga", 0.7329, 0.773, 0.8427], ["O", 0.0285, 0.0094, 0.3034], ["Ti", 0.1546, 0.4236, 0.6315], ["O", 0.1826, 0.0422, 0.5057], ["N", 0.4605, 0.6201, 0.5298], ["O", 0.6722, 0.61, 0.4615], ["O", 0.9611, 0.1031, 0.5011], ["N", 0.7934, 0.8344, 0.7036], ["O", 0.5018, 0.77, 0.2376], ["Ga", 0.1565, 0.0282, 0.354], ["Ga", 0.9461, 0.8543, 0.6572], ["O", 0.7344, 0.5368, 0.7243], ["Ga", 0.396, 0.4301, 0.5491], ["Ga", 0.7584, 0.4001, 0.3377], ["Ti", 0.2995, 0.5289, 0.4646], ["Ga", 0.7395, 0.5255, 0.6517], ["O", 0.2098, 0.5089, 0.6959], ["Ga", 0.9722, 0.0906, 0.4283], ["O", 0.9267, 0.409, 0.346], ["Ti", 0.4873, 0.886, 0.4671], ["O", 0.9419, 0.2345, 0.7672], ["O", 0.0607, 0.8868, 0.7177], ["O", 0.2509, 0.199, 0.7049], ["O", 0.4799, 0.5418, 0.7198], ["O", 0.4537, 0.7214, 0.4315], ["Ga", 0.7621, 0.074, 0.7865], ["Ti", 0.272, 0.9308, 0.5292], ["O", 0.8654, 0.7413, 0.8045], ["O", 0.8161, 0.9506, 0.81], ["O", 0.4028, 0.413, 0.4264], ["N", 0.011, 0.826, 0.3753], ["N", 0.6839, 0.1959, 0.5467], ["H", 0.7877, 0.1551, 0.2533], ["H", 0.3365, 0.2634, 0.2863], ["H", 0.3789, 0.4205, 0.2006], ["H", 0.2396, 0.6741, 0.2729], ["H", 0.7713, 0.8426, 0.9284], ["H", 0.3103, 0.7844, 0.8931], ["H", 0.101, 0.1064, 0.8261], ["H", 0.4593, 0.9157, 0.9016]]}, "structure_after_r2scan": {"lattice_angstrom": [[11.0, 0.0, 0.0], [-5.5, 9.526, 0.0], [0.0, 0.0, 25.709]], "sites_fractional": [["Mo", 0.1826, 0.5937, 0.0738], ["S", 0.8493, 0.2602, 0.0138], ["S", 0.85, 0.2603, 0.1355], ["Mo", 0.3497, 0.9267, 0.0742], ["S", 0.0155, 0.5934, 0.0136], ["S", 0.0169, 0.5934, 0.1354], ["Mo", 0.1832, 0.0933, 0.0742], ["S", 0.8506, 0.76, 0.0141], ["S", 0.8496, 0.7597, 0.1356], ["Mo", 0.3506, 0.4272, 0.0739], ["S", 0.0158, 0.0927, 0.0136], ["S", 0.0168, 0.0936, 0.1353], ["Mo", 0.5164, 0.7599, 0.074], ["S", 0.1827, 0.4264, 0.0134], ["S", 0.1827, 0.4272, 0.1342], ["Mo", 0.5166, 0.26, 0.0742], ["S", 0.1826, 0.9262, 0.0136], ["S", 0.1836, 0.9271, 0.1353], ["Mo", 0.6831, 0.5935, 0.0743], ["S", 0.35, 0.2598, 0.0134], ["S", 0.3501, 0.2602, 0.1346], ["Mo", 0.8498, 0.9265, 0.0747], ["S", 0.5172, 0.5937, 0.0131], ["S", 0.5165, 0.5942, 0.1346], ["Mo", 0.6833, 0.0938, 0.0748], ["S", 0.3496, 0.7604, 0.0131], ["S", 0.3492, 0.7595, 0.1346], ["Mo", 0.8496, 0.4269, 0.0746], ["S", 0.5169, 0.0933, 0.0136], ["S", 0.516, 0.0931, 0.1353], ["Mo", 0.0165, 0.7599, 0.0747], ["S", 0.6833, 0.4269, 0.0137], ["S", 0.6826, 0.4267, 0.1353], ["Mo", 0.0158, 0.2596, 0.0742], ["S", 0.6836, 0.9281, 0.0141], ["S", 0.6825, 0.926, 0.1353], ["O", 0.7402, 0.4069, 0.4562], ["Ti", 0.5835, 0.4305, 0.4512], ["O", 0.8448, 0.9193, 0.4311], ["Ga", 0.9279, 0.1439, 0.6221], ["O", 0.808, 0.232, 0.6558], ["N", 0.2335, 0.8122, 0.6704], ["O", 0.7456, 0.4456, 0.829], ["Ga", 0.3591, 0.998, 0.6443], ["Ga", 0.3976, 0.6045, 0.2621], ["Ga", 0.4585, 0.5575, 0.6486], ["O", 0.0134, 0.6144, 0.7552], ["Ga", 0.9614, 0.5187, 0.4738], ["O", 0.1298, 0.3399, 0.3144], ["N", 0.5951, 0.0729, 0.4267], ["Ti", 0.1382, 0.2778, 0.746], ["O", 0.9211, 0.3307, 0.4679], ["O", 0.4022, 0.8749, 0.8752], ["O", 0.7718, 0.8175, 0.2679], ["Ti", 0.283, 0.2317, 0.463], ["O", 0.9835, 0.6879, 0.4539], ["Ga", 0.0435, 0.3088, 0.513], ["Ga", 0.6093, 0.5444, 0.3256], ["Ga", 0.1525, 0.8127, 0.4028], ["O", 0.6117, 0.4234, 0.3752], ["N", 0.3759, 0.7531, 0.7666], ["N", 0.4499, 0.5661, 0.3296], ["Ga", 0.548, 0.7341, 0.3705], ["Ga", 0.2374, 0.1912, 0.6276], ["O", 0.6291, 0.2107, 0.3374], ["O", 0.1595, 0.5705, 0.4837], ["Ga", 0.4727, 0.126, 0.385], ["Ga", 0.6592, 0.8879, 0.6665], ["O", 0.4369, 0.114, 0.7057], ["Ti", 0.3036, 0.1245, 0.756], ["O", 0.2096, 0.6092, 0.5933], ["N", 0.4945, 0.3652, 0.5206], ["Ga", 0.6681, 0.677, 0.7374], ["Ga", 0.9994, 0.9972, 0.5368], ["N", 0.1595, 0.1782, 0.4047], ["O", 0.0427, 0.2737, 0.6782], ["Ti", 0.8658, 0.7731, 0.313], ["O", 0.1665, 0.6797, 0.3656], ["N", 0.0357, 0.0483, 0.612], ["O", 0.8877, 0.1504, 0.3738], ["Ga", 0.7196, 0.2306, 0.4704], ["Ga", 0.9723, 0.1599, 0.3062], ["O", 0.9016, 0.5176, 0.5468], ["N", 0.8554, 0.8101, 0.5206], ["Ga", 0.9401, 0.936, 0.7628], ["O", 0.6416, 0.9174, 0.5039], ["O", 0.2535, 0.4154, 0.7871], ["O", 0.2175, 0.5943, 0.2734], ["O", 0.7226, 0.7239, 0.3672], ["O", 0.7108, 0.7914, 0.9105], ["N", 0.7893, 0.1023, 0.2768], ["N", 0.9875, 0.3113, 0.5815], ["Ga", 0.6222, 0.0227, 0.5646], ["N", 0.2302, 0.3627, 0.4996], ["O", 0.9745, 0.4903, 0.6493], ["Ga", 0.5352, 0.2618, 0.5689], ["N", 0.1096, 0.11, 0.785], ["Ti", 0.2828, 0.3714, 0.3623], ["Ti", 0.626, 0.1541, 0.6907], ["O", 0.6618, 0.0178, 0.7181], ["N", 0.3478, 0.1166, 0.5944], ["O", 0.4406, 0.2422, 0.7948], ["O", 0.5865, 0.6686, 0.8041], ["Ti", 0.8363, 0.3564, 0.5894], ["N", 0.9159, 0.6959, 0.6284], ["Ga", 0.4344, 0.9261, 0.7977], ["O", 0.4359, 0.2153, 0.4384], ["O", 0.5459, 0.0409, 0.6333], ["Ti", 0.9241, 0.3656, 0.7086], ["N", 0.3001, 0.3951, 0.6145], ["O", 0.6016, 0.8995, 0.3376], ["O", 0.7474, 0.3174, 0.7342], ["O", 0.3691, 0.4417, 0.2322], ["O", 0.2054, 0.4745, 0.3961], ["N", 0.7852, 0.5762, 0.2984], ["N", 0.1245, 0.8028, 0.5608], ["Ga", 0.9185, 0.7009, 0.5515], ["N", 0.6046, 0.0965, 0.8115], ["Ti", 0.11, 0.5101, 0.3404], ["Ti", 0.8577, 0.7688, 0.4297], ["O", 0.2922, 0.8872, 0.4586], ["O", 0.3231, 0.2519, 0.3191], ["Ga", 0.847, 0.5823, 0.7831], ["N", 0.4252, 0.9086, 0.5429], ["Ga", 0.3996, 0.5978, 0.7786], ["Ga", 0.3992, 0.7353, 0.5726], ["Ti", 0.0952, 0.6887, 0.62], ["Ga", 0.6656, 0.9032, 0.2667], ["N", 0.4744, 0.7448, 0.6434], ["Ga", 0.7047, 0.0928, 0.3529], ["Ga", 0.657, 0.7508, 0.5117], ["O", 0.2938, 0.996, 0.3627], ["O", 0.6746, 0.3587, 0.6264], ["O", 0.7491, 0.9906, 0.6061], ["Ga", 0.6253, 0.2753, 0.8047], ["Ga", 0.1385, 0.7966, 0.737], ["O", 0.617, 0.5824, 0.6189], ["Ga", 0.3368, 0.7212, 0.6951], ["O", 0.271, 0.9423, 0.7811], ["Ga", 0.7371, 0.7936, 0.8425], ["O", 0.0277, 0.0286, 0.3008], ["Ti", 0.1525, 0.44, 0.6294], ["O", 0.1799, 0.0572, 0.5039], ["N", 0.4579, 0.6364, 0.5279], ["O", 0.6679, 0.6254, 0.4593], ["O", 0.9579, 0.1176, 0.4995], ["N", 0.7939, 0.8531, 0.702], ["O", 0.5017, 0.7801, 0.2359], ["Ga", 0.1533, 0.0441, 0.3517], ["Ga", 0.9451, 0.8712, 0.655], ["O", 0.7334, 0.5557, 0.7238], ["Ga", 0.3939, 0.4468, 0.547], ["Ga", 0.7551, 0.4124, 0.337], ["Ti", 0.2966, 0.5433, 0.4624], ["Ga", 0.74, 0.5433, 0.6511], ["O", 0.204, 0.5241, 0.6947], ["Ga", 0.9682, 0.1057, 0.4266], ["O", 0.9237, 0.4216, 0.3459], ["Ti", 0.4829, 0.9001, 0.465], ["O", 0.9404, 0.2522, 0.7645], ["O", 0.0613, 0.9073, 0.7152], ["O", 0.2502, 0.2183, 0.7028], ["O", 0.4801, 0.5628, 0.719], ["O", 0.4503, 0.7363, 0.4293], ["Ga", 0.7617, 0.0917, 0.7843], ["Ti", 0.2683, 0.946, 0.5271], ["O", 0.8668, 0.762, 0.8028], ["O", 0.8157, 0.9695, 0.8089], ["O", 0.3986, 0.4264, 0.4252], ["N", 0.0084, 0.8438, 0.3736], ["N", 0.6821, 0.213, 0.5449], ["H", 0.7825, 0.1689, 0.2512], ["H", 0.3217, 0.2758, 0.2828], ["H", 0.2776, 0.3845, 0.2167], ["H", 0.2378, 0.6902, 0.2702], ["H", 0.7767, 0.8784, 0.927], ["H", 0.3248, 0.8023, 0.8946], ["H", 0.1021, 0.1271, 0.8237], ["H", 0.4604, 0.9506, 0.8986]]}, "definitions": "The barrier for holes is the channel's valence edge less the insulator's, and that for electrons is the insulator's conduction edge less the channel's. By our own rule, the glass's valence edge passes over one filled level for every 20 anions, which in oxides usually puts it 0.2 to 0.7 eV under the highest, and with nitrogen can put it further. Its conduction edge passes over up to as many empty levels that are spread over fewer than ten atoms.", "run_times": ["r²SCAN and HSE06 on the channel in our DFT code, 2 runs (3 to 12 atoms): 8 to 30 s each on 16 vCPUs (AMD EPYC, Intel Xeon).", "melt, quench and vibrations of the glass with PET-MAD, 6 runs (122 atoms): 1,941 to 3,144 s each on 4 vCPUs (AMD EPYC).", "r²SCAN relaxation of the glass in our DFT code, 6 runs (122 atoms): 311 to 630 s each on 16 vCPUs (AMD EPYC, Intel Xeon).", "levels of the glass in our DFT code, once with HSE06 and twice with dielectric-dependent PBE0, 6 runs (122 atoms): 480 to 1,030 s each on 16 vCPUs (AMD EPYC, Intel Xeon).", "melt and quench of the film with PET-MAD, 16 runs (143 atoms): 1,013 to 3,450 s each on 4 vCPUs (AMD EPYC, Intel Xeon).", "relaxation of the sheet on the film with PET-MAD and D3, 16 runs (179 atoms): 455 to 919 s each on 4 vCPUs (AMD EPYC).", "r²SCAN+rVV10 relaxation of the stack in our DFT code, 16 runs (179 atoms): 74 to 144 s each on 16 vCPUs (AMD EPYC, Intel Xeon)."]}